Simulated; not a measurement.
{"formula": "Zr3Co6Si5", "space_group": "Pmmn", "property": "orbital make-up of the electronic states", "method": {"name": "r²SCAN, with Löwdin's projections of the states", "program": "our DFT code", "known_error": "In our tests on 61 crystals, our DFT code and VASP agreed within 0.05 eV on a centre and 1 point on a share nine times in ten, but another choice of orbitals often changes a share by 10 to 60% of itself, and typically moves a centre by 0.1 eV, or by 0.3 for an early metal's d and 0.7 for a metal's p."}, "notes": ["Our DFT code projects the states on free atoms' orbitals, made orthogonal by Löwdin's method, and our own script averages over energy, so counts and shares are approximate.", "A shell's centre is the mean energy of the middle 80% of its filled states, over all its element's atoms, and its marks are the means around their 10% and 90% points. Its count includes its share of the bonds, so a formally empty shell has one too.", "Energies are from the Fermi level, and states are counted down to −12 eV, or −17 for Zr 4d and Si 3p. A shell may have gaps between its marks, so its centre is a mean and needn't be a level. Weight in a distant band can pull a mark far out, and the centre too.", "Densities of states are of both spins, and are converged to about 5%, except beside narrow peaks and in dips. Those at the Fermi level are averaged over about 0.1 eV, so beside a steep edge they take in its tail.", "The rest of the states lies in shells that aren't named, such as most elements' outer s, or in no orbital, as between the atoms. Most metals' empty p shells aren't projected on, so their neighbours' counts and shares take in part of that weight.", "The remaining notes are on the crystal's structure and ground state.", "r²SCAN puts the magnetic metals Cr, Fe and Co too low in energy beside many of their compounds, so one that has been made can seem unstable, most of all where that element is among its competing phases.", "r²SCAN can give a metal moments that are too large, or that the real one lacks, and can choose the wrong order."], "values": {"filled_shells": {"Zr 4d": {"electrons_per_atom": 3.2, "centre_eV": -2.92, "lower_mark_eV": -7.1, "upper_mark_eV": -0.7}, "Co 3d": {"electrons_per_atom": 7.9, "centre_eV": -2.29, "lower_mark_eV": -4.3, "upper_mark_eV": -1.0}, "Si 3p": {"electrons_per_atom": 3.0, "centre_eV": -4.03, "lower_mark_eV": -6.7, "upper_mark_eV": -1.4}}, "states_at_the_fermi_level_per_eV_per_atom": 0.31, "mean_states_per_eV_per_atom_in_ranges_from_the_fermi_level": {"−1.5 to 0 eV": 0.84, "−0.3 to 0 eV": 0.36, "0 to 0.3 eV": 0.54, "0 to 1.5 eV": 0.57}, "shares_at_the_fermi_level_percent": {"Co 3d": 59, "Zr 4d": 22, "Si 3p": 12, "the rest": 7}, "states_at_the_fermi_level_per_eV_per_atom_of_its_element": {"Zr 4d": 0.32, "Co 3d": 0.43, "Si 3p": 0.1}}, "structure": {"origin_choice": 2, "cell": {"a": 3.799, "b": 11.479, "c": 8.504}, "sites": [["Zr", "2a", 0.25, 0.25, 0.2489], ["Zr", "4e", 0.25, 0.5604, 0.256], ["Co", "2b", 0.25, 0.75, 0.0728], ["Co", "2b", 0.25, 0.75, 0.4775], ["Co", "4e", 0.25, 0.087, 0.5095], ["Co", "4e", 0.25, 0.5651, 0.9156], ["Si", "2a", 0.25, 0.25, 0.6869], ["Si", "4e", 0.25, 0.1302, 0.9704], ["Si", "4e", 0.25, 0.5918, 0.6414]], "relaxed_in": "r²SCAN", "starting_structure": "a calculated one from the Alexandria database"}, "ground_state": {"method": "r²SCAN", "program": "our DFT code", "energy_above_hull_meV_per_atom": 28, "magnetic_order": "ferrimagnetic"}, "notes_on_the_results": {"notes": ["Within 1.5 eV of the Fermi level the density of states, per eV and atom and averaged over about 0.1 eV, is highest (1.56) at the lower end of that range. Within 1.5 eV of the Fermi level it is lowest (0.30) at −0.05 eV."]}, "run_times": {"this_property": ["Our DFT code, r²SCAN single point with density of states (28 atoms, 108 k-points, 816-point k-mesh for the density of states, spin-polarised): 7.4 min on 16 vCPUs (Intel Xeon)."]}}